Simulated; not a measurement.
{"formula": "Ca6Rh2Pt", "space_group": "Immm", "property": "electric field gradients and quadrupole couplings", "method": {"name": "r²SCAN", "program": "dft", "known_error": "These runs use's own PAW data, which differ from the ground state's."}, "notes": ["The gradients are for atoms at rest. Vzz is the tensor's principal value of largest size. A coupling is the size of eQVzz/h, for the isotope's tabulated quadrupole moment Q (Stone, IAEA, INDC(NDS)-0833, 2021). A site's number counts its element's sites in the structure's order.", "Spin–orbit coupling is left out, which can move the gradients at and beside Pt. In our tests it moved some heavy elements' by next to nothing, and Bi's in Bi₂Se₃ by over half."], "values": {"sites": {"Ca1": {"Vzz_1e21_V_per_m2": 3.27, "asymmetry": 0.53, "isotope": "43Ca", "quadrupole_coupling_size_MHz": 3.22, "highest_NQR_line_MHz": 0.67}, "Ca2": {"Vzz_1e21_V_per_m2": 1.26, "asymmetry": 0.24, "isotope": "43Ca", "quadrupole_coupling_size_MHz": 1.24, "highest_NQR_line_MHz": 0.264}, "Ca3": {"Vzz_1e21_V_per_m2": -3.8, "asymmetry": 0.07, "isotope": "43Ca", "quadrupole_coupling_size_MHz": 3.75, "highest_NQR_line_MHz": 0.804}, "Rh1": {"Vzz_1e21_V_per_m2": -10.1, "asymmetry": 0.13}, "Rh2": {"Vzz_1e21_V_per_m2": 2.16, "asymmetry": 0.68}, "Pt1": {"Vzz_1e21_V_per_m2": -12.5, "asymmetry": 0.4, "Vzz_axis": "along a"}, "Pt2": {"Vzz_1e21_V_per_m2": -32.6, "asymmetry": 0.18, "Vzz_axis": "along b (towards a neighbouring Rh)"}}}, "structure": {"cell": {"a": 9.498, "b": 9.514, "c": 10.441}, "sites": [["Ca", "8l", 0, 0.3125, 0.2495], ["Ca", "8m", 0.1785, 0, 0.1586], ["Ca", "8n", 0.2773, 0.3259, 0], ["Rh", "4g", 0, 0.1898, 0], ["Rh", "4i", 0, 0, 0.3755], ["Pt", "2b", 0, 0.5, 0.5], ["Pt", "2d", 0.5, 0, 0.5]], "relaxed_in": "r²SCAN", "starting_structure": "a calculated one from the Alexandria database"}, "ground_state": {"method": "r²SCAN", "program": "dft", "energy_above_hull_meV_per_atom": 71, "magnetic_order": "none"}, "notes_on_the_results": {"notes": ["By Löwdin's projections in the DFT code, Pt1's d orbitals hold 9.27 electrons, and dxy + dx²−y² − (dxz + dyz)/2 − dz² is +0.01, with z along the axis of Vzz; Pt2's d orbitals hold 9.19 electrons, and dxy + dx²−y² − (dxz + dyz)/2 − dz² is +0.06, with z along the axis of Vzz. These counts move charge from anions to cations, so they compare only between sites with like neighbours, and to about 0.03 electron. A positive imbalance makes Vzz more positive, but uneven p orbitals, which aren't counted, often outweigh it.", "The gradient at Pt1 and Pt2 is what is left of large parts that cancel.", "At Ca1, Ca2, Ca3, Rh1 and Rh2, a coarser mesh of k-points may change the gradient by up to a quarter, or by 0.04 × 10²¹ V/m² where it is small.", "We haven't compared a gradient at Pt1 and Pt2 with measurement, so the known error doesn't cover it."]}, "run_times": {"this_property": ["r²SCAN single point with electric field gradients (18 atoms, 384 k-points): 3.1 min on 4 vCPUs (Intel Xeon).", "r²SCAN single point with electric field gradients on a coarser k-mesh as a check (18 atoms, 192 k-points): 1.7 min on 4 vCPUs (Intel Xeon).", "r²SCAN single point (18 atoms, 192 k-points): 32 s on 16 vCPUs (Intel Xeon).", "Together these used 28 vCPU-minutes."]}}